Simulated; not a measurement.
{"formula": "RbLuFeO3", "space_group": "Cmcm", "property": "effective masses", "method": {"name": "r²SCAN+U without spin–orbit coupling or phonons, as the bare bands' conductivity masses, averaged over each edge's carriers at 300 K", "program": "The DFT code and BoltzTraP2 26.3.1", "known_error": "We have no test on magnets, whose masses depend strongly on the functional and the U."}, "notes": ["A carrier's mass is the harmonic mean over directions.", "The distance to the next band is the least at one k-point, among the states within 0.1 eV of the edge.", "r²SCAN puts lutetium's filled 4f level too high, so it may form the valence top here or mix into it, where a real crystal's doesn't.", "The moments are held in their order, which a real crystal may have lost at 300 K. Another order, even of nearly the same energy, can halve or double a heavy mass.", "Values are capped at 50 mₑ. A heavier mass is only rough, and the interpolation's noise can make it far too light.", "These masses can depend strongly on the U, and with the same U two codes differed by a quarter in one of our tests. Real carriers in such a crystal may hop as small polarons, which are left out.", "The remaining notes are on the crystal's structure and ground state.", "In our tests on oxides, the gap in r²SCAN with a U missed measured ones by 0.5 eV on average, and was about as often too wide as too narrow.", "r²SCAN+U can choose the wrong magnetic order, or give one to a crystal that really has none."], "caution": "The crystal's structure or ground state is in some doubt; see the notes after the results.", "structure": {"cell": {"a": 3.475, "b": 12.858, "c": 8.977}, "sites": [["Rb", "4c", 0, 0.2699, 0.25], ["Lu", "4a", 0, 0, 0], ["Fe", "4c", 0, 0.5385, 0.25], ["O", "4c", 0, 0.9567, 0.25], ["O", "8f", 0, 0.3952, 0.5539]], "relaxed_in": "r²SCAN+U (U = 2.5 eV on Fe)", "starting_structure": "a calculated one from the Open Quantum Materials Database"}, "values": {"electron_mass_mₑ": 0.57, "electron_masses_by_direction_mₑ": {"along c": 0.53, "along a": 0.59, "along b": 0.6}, "electron_density_of_states_mass_mₑ": 0.53, "effective_density_of_conduction_states_at_300_K_per_cm3": 9.7e+18, "distance_to_the_next_conduction_band_of_its_spin_eV": 0.21, "hole_mass_mₑ": 2.7, "hole_masses_by_direction_mₑ": {"along c": 1.6, "along a": 2.2, "along b": "over 50"}, "hole_density_of_states_mass_mₑ": 4.8, "effective_density_of_valence_states_at_300_K_per_cm3": 2.6e+20, "distance_to_the_next_valence_band_of_its_spin_eV": 0.37}, "ground_state": {"method": "r²SCAN+U", "program": "dft", "energy_above_hull_meV_per_atom": 198, "magnetic_order": "antiferromagnetic"}, "notes_on_the_results": {"notes": ["Holes: 1.56 mₑ along c, 2.18 along a and 860 along b, with a harmonic mean of 2.72. Their density-of-states mass, with all bands and valleys, is 4.78 mₑ. At the edge's own wavevector, the next band of its spin lies 0.59 eV lower. Among the states within 0.1 eV of the edge, that vertical distance falls to about 0.37 eV.", "The magnetic cell is twice as large as the crystal's primitive cell. That folds the bands, so the next band can be the same one, brought from another wavevector.", "The remaining notes are on the crystal's structure and ground state.", "Started from a learned potential's guess instead, DFT relaxes the crystal into another form, with space group Cmcm and 17.17 Å³ per atom, which is 61 meV per atom lower, and which the energy above the hull doesn't count.", "The lowest calculated mixture of competing phases rests on the fitted energy of Fe, with which that metal's compounds are usually off by 0.1 eV for each of its atoms, and seldom by over 0.3. Alloys and other metal-rich compounds of Fe are left out in r²SCAN+U, and one of them might lower the mixture."]}, "run_times": {"this_property": ["r²SCAN+U single point with band energies, 6 runs (24 atoms, 108 k-points, spin-polarised): from 29 s (bands at 1 k-point) to 3.4 min (bands at 279 k-points) on 16 vCPUs, summing to 11 min.", "BoltzTraP2, band interpolation and Boltzmann transport (24 atoms, 12 bands, 556 irreducible k-points): 4 s on 4 vCPUs (AMD EPYC).", "Together these used 3.0 vCPU-hours."]}}